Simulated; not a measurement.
{"formula": "Na5Ca2Al(PO4)4", "space_group": "Cc", "property": "electric field gradients and quadrupole couplings", "method": {"name": "r²SCAN", "program": "dft", "known_error": "In our tests on 74 crystals, 83 quadrupole couplings of various elements lay typically 10% from the measured ones, and within 25% four times in five, though small ones can be far off."}, "notes": ["The gradients are for atoms at rest. Vzz is the tensor's principal value of largest size. A coupling is the size of eQVzz/h, for the isotope's tabulated quadrupole moment Q (Stone, IAEA, INDC(NDS)-0833, 2021). A site's number counts its element's sites in the structure's order.", "The remaining notes are on the crystal's structure and ground state.", "The gap in r²SCAN is typically 20 to 30% too narrow, by our tests."], "caution": "Some of these results are doubtful; see the notes after them.", "structure": {"cell": {"a": 11.008, "b": 13.909, "c": 10.47, "beta": 119.09}, "sites": [["Na", "4a", 0, 0.0066, 0], ["Na", "4a", 0.0186, 0.4842, 0.512], ["Na", "4a", 0.2149, 0.1781, 0.8572], ["Na", "4a", 0.3307, 0.3694, 0.6885], ["Na", "4a", 0.3339, 0.1284, 0.6459], ["Ca", "4a", 0.3322, 0.3903, 0.1585], ["Ca", "4a", 0.3708, 0.1071, 0.2051], ["Al", "4a", 0.112, 0.2405, 0.2961], ["P", "4a", 0.0201, 0.2442, 0.5265], ["P", "4a", 0.0575, 0.2521, 0.999], ["P", "4a", 0.1799, 0.0294, 0.3479], ["P", "4a", 0.1792, 0.4557, 0.3389], ["O", "4a", 0.024, 0.0204, 0.244], ["O", "4a", 0.0234, 0.4761, 0.2424], ["O", "4a", 0.0303, 0.357, 0.9499], ["O", "4a", 0.1766, 0.2423, 0.6303], ["O", "4a", 0.2062, 0.3455, 0.3287], ["O", "4a", 0.2166, 0.236, 0.0893], ["O", "4a", 0.22, 0.1402, 0.3675], ["O", "4a", 0.2199, 0.0109, 0.9993], ["O", "4a", 0.2281, 0.4789, 0.4985], ["O", "4a", 0.2699, 0.0165, 0.7896], ["O", "4a", 0.2674, 0.4951, 0.7821], ["O", "4a", 0.4491, 0.3476, 0.0353], ["O", "4a", 0.4516, 0.166, 0.0485], ["O", "4a", 0.4935, 0.25, 0.8624], ["O", "4a", 0.4966, 0.3172, 0.3704], ["O", "4a", 0.4973, 0.2693, 0.6059]], "relaxed_in": "r²SCAN", "starting_structure": "a measured one from the Crystallography Open Database"}, "values": {"sites": {"Na1": {"Vzz_1e21_V_per_m2": 0.67, "asymmetry": 0.84, "isotope": "23Na", "quadrupole_coupling_size_MHz": 1.68, "highest_NQR_line_MHz": 0.934}, "Na2": {"Vzz_1e21_V_per_m2": -1.36, "asymmetry": 0.28, "isotope": "23Na", "quadrupole_coupling_size_MHz": 3.43, "highest_NQR_line_MHz": 1.74}, "Na3": {"Vzz_1e21_V_per_m2": 1.09, "asymmetry": 0.57, "isotope": "23Na", "quadrupole_coupling_size_MHz": 2.74, "highest_NQR_line_MHz": 1.44}, "Na4": {"Vzz_1e21_V_per_m2": -1.03, "asymmetry": 0.49, "isotope": "23Na", "quadrupole_coupling_size_MHz": 2.58, "highest_NQR_line_MHz": 1.34}, "Na5": {"Vzz_1e21_V_per_m2": -1.49, "asymmetry": 0.26, "isotope": "23Na", "quadrupole_coupling_size_MHz": 3.74, "highest_NQR_line_MHz": 1.89}, "Ca1": {"Vzz_1e21_V_per_m2": 3.05, "asymmetry": 0.62, "isotope": "43Ca", "quadrupole_coupling_size_MHz": 3.01, "highest_NQR_line_MHz": 0.618}, "Ca2": {"Vzz_1e21_V_per_m2": -2.23, "asymmetry": 0.34, "isotope": "43Ca", "quadrupole_coupling_size_MHz": 2.2, "highest_NQR_line_MHz": 0.467}, "Al": {"Vzz_1e21_V_per_m2": -1.28, "asymmetry": 0.16, "Vzz_axis": "at 33° to its shortest bond (to O)", "isotope": "27Al", "quadrupole_coupling_size_MHz": 4.53, "highest_NQR_line_MHz": 1.35}, "P1": {"Vzz_1e21_V_per_m2": 3.99, "asymmetry": 0.18}, "P2": {"Vzz_1e21_V_per_m2": 2.67, "asymmetry": 0.56}, "P3": {"Vzz_1e21_V_per_m2": 3.7, "asymmetry": 0.26}, "P4": {"Vzz_1e21_V_per_m2": 3.63, "asymmetry": 0.22}, "O1": {"Vzz_1e21_V_per_m2": 8.02, "asymmetry": 0.04, "isotope": "17O", "quadrupole_coupling_size_MHz": 4.97, "highest_NQR_line_MHz": 1.49}, "O2": {"Vzz_1e21_V_per_m2": 8.28, "asymmetry": 0.04, "isotope": "17O", "quadrupole_coupling_size_MHz": 5.12, "highest_NQR_line_MHz": 1.54}, "O3": {"Vzz_1e21_V_per_m2": 7.99, "asymmetry": 0.14, "isotope": "17O", "quadrupole_coupling_size_MHz": 4.94, "highest_NQR_line_MHz": 1.48}, "O4": {"Vzz_1e21_V_per_m2": 8.11, "asymmetry": 0.2, "isotope": "17O", "quadrupole_coupling_size_MHz": 5.02, "highest_NQR_line_MHz": 1.5}, "O5": {"Vzz_1e21_V_per_m2": 9.53, "asymmetry": 0.17, "isotope": "17O", "quadrupole_coupling_size_MHz": 5.9, "highest_NQR_line_MHz": 1.76}, "O6": {"Vzz_1e21_V_per_m2": 8.04, "asymmetry": 0.06, "isotope": "17O", "quadrupole_coupling_size_MHz": 4.98, "highest_NQR_line_MHz": 1.49}, "O7": {"Vzz_1e21_V_per_m2": 9.2, "asymmetry": 0.09, "isotope": "17O", "quadrupole_coupling_size_MHz": 5.7, "highest_NQR_line_MHz": 1.71}, "O8": {"Vzz_1e21_V_per_m2": 7.99, "asymmetry": 0.1, "isotope": "17O", "quadrupole_coupling_size_MHz": 4.95, "highest_NQR_line_MHz": 1.48}, "O9": {"Vzz_1e21_V_per_m2": 7.83, "asymmetry": 0.15, "isotope": "17O", "quadrupole_coupling_size_MHz": 4.85, "highest_NQR_line_MHz": 1.45}, "O10": {"Vzz_1e21_V_per_m2": 7.9, "asymmetry": 0.21, "isotope": "17O", "quadrupole_coupling_size_MHz": 4.89, "highest_NQR_line_MHz": 1.45}, "O11": {"Vzz_1e21_V_per_m2": 7.71, "asymmetry": 0.08, "isotope": "17O", "quadrupole_coupling_size_MHz": 4.77, "highest_NQR_line_MHz": 1.43}, "O12": {"Vzz_1e21_V_per_m2": 8.05, "asymmetry": 0.06, "isotope": "17O", "quadrupole_coupling_size_MHz": 4.98, "highest_NQR_line_MHz": 1.49}, "O13": {"Vzz_1e21_V_per_m2": 8.46, "asymmetry": 0.12, "isotope": "17O", "quadrupole_coupling_size_MHz": 5.23, "highest_NQR_line_MHz": 1.57}, "O14": {"Vzz_1e21_V_per_m2": 9.36, "asymmetry": 0.25, "isotope": "17O", "quadrupole_coupling_size_MHz": 5.79, "highest_NQR_line_MHz": 1.72}, "O15": {"Vzz_1e21_V_per_m2": 8.15, "asymmetry": 0.17, "isotope": "17O", "quadrupole_coupling_size_MHz": 5.05, "highest_NQR_line_MHz": 1.5}, "O16": {"Vzz_1e21_V_per_m2": 9.24, "asymmetry": 0.27, "isotope": "17O", "quadrupole_coupling_size_MHz": 5.72, "highest_NQR_line_MHz": 1.69}}}, "ground_state": {"method": "r²SCAN", "program": "dft", "energy_above_hull_meV_per_atom": 3, "magnetic_order": "none"}, "notes_on_the_results": {"notes": ["By Löwdin's projections, Al's p orbital along the axis of Vzz holds 0.41 electrons, and the two across it 0.39 each on average. These counts move charge from anions to cations, so they compare only between sites with like neighbours, and to about 0.03 electron. In our tests an imbalance of under 0.2 electron followed the gradient poorly.", "Where the asymmetry is near 1, Vzz's sign and axis say little."]}, "run_times": {"this_property": ["r²SCAN single point with electric field gradients (56 atoms, 60 k-points): 41 s on 16 vCPUs (AMD EPYC).", "r²SCAN single point (56 atoms, 60 k-points): 36 s on 16 vCPUs (AMD EPYC).", "Together these used 21 vCPU-minutes."]}}